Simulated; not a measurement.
{"formula": "CsGdTeSe", "space_group": "P6_3mc", "property": "Mössbauer parameters", "of": {"nucleus": "155Gd"}, "method": {"name": "r²SCAN+rVV10", "program": "dft", "known_error": "In our tests its isomer shifts missed 17 measured ones by 0.02 mm/s on average, of a range of 0.7."}, "notes": ["The parameters are for atoms at rest. Velocities are for the γ ray of 86.5 keV. The coupling is eQVzz, for the ground level's tabulated quadrupole moment Q of +1270 mb (Stone, IAEA, INDC(NDS)-0833, 2021).", "The isomer shift is against a source in SmPd₃, from the density at the nucleus by a straight line that is fitted to the measured shifts of 17 sites. Thirteen of those sites are in closely related silicides, and none is in an oxide. In our tests on three metals, Vzz was 0.4 to 1.6 times the measured one.", "Spin–orbit coupling is left out, which can move the gradients at and beside Gd and Te. In our tests it moved some heavy elements' by next to nothing, and Bi's in Bi₂Se₃ by over half.", "The gradients are those of the magnetic state, whose order, uneven filling of the orbitals or slight distortion can give a site a gradient or an asymmetry that the structure's symmetry forbids.", "The remaining notes are on the crystal's structure and ground state.", "The gap in r²SCAN+rVV10 is typically 20 to 30% too narrow, by our tests.", "With spin–orbit coupling a gap in r²SCAN+rVV10 is usually too narrow, so it needn't be nearer the real one than the gap without.", "r²SCAN+rVV10 can choose the wrong magnetic order, or give one to a crystal that really has none."], "structure": {"cell": {"a": 4.385, "c": 17.203}, "sites": [["Cs", "2b", "1/3", "2/3", 0], ["Gd", "2a", 0, 0, 0.2359], ["Te", "2b", "1/3", "2/3", 0.3404], ["Se", "2b", "1/3", "2/3", 0.6496]], "relaxed_in": "r²SCAN+rVV10", "starting_structure": "a calculated one from the Open Quantum Materials Database"}, "values": {"sites": {"Gd": {"isomer_shift_mm_per_s": 0.54, "quadrupole_coupling_mm_per_s": 1.22, "Vzz_1e21_V_per_m2": 2.76, "asymmetry": 0.07, "Vzz_axis": "along c"}}}, "ground_state": {"method": "r²SCAN+rVV10", "program": "dft", "energy_above_hull_meV_per_atom": 13, "magnetic_order": "antiferromagnetic"}, "notes_on_the_results": {"notes": ["No hyperfine field is given, since in our tests at Eu and Gd its contact part was 3 to 8 times the whole measured field."]}, "run_times": {"this_property": ["r²SCAN+rVV10 single point with electric field gradients (16 atoms, 150 k-points, spin-polarised): 2.3 min on 16 vCPUs (Intel Xeon)."]}}